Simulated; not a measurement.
{"formula": "SeO2", "space_group": "P4_2/mbc", "property": "electronic permittivity and Born charges", "method": {"name": "HSE06 perturbation theory, with the ions held, on the structure from r²SCAN+rVV10", "program": "dft", "known_error": "In our tests of HSE06 on 19 crystals without moments, the electronic permittivity was typically 2% from the measured one, and at worst 35% too low."}, "notes": ["The indices and the reflectance, at normal incidence, hold well below the gap and above the vibrations, and the polarisability is by Clausius and Mossotti's relation. A single permittivity is a mean over directions, and the single index and the reflectance follow from the mean electronic permittivity. The principal indices are listed lowest first, and the birefringence is their spread.", "Tensors have x along a and y in the plane of a and b, and a Born tensor is that of the atom at its site's listed position, with a row for each direction of the field. An element's sites are numbered in the structure's order.", "The structure's stability wasn't tested in HSE06.", "The remaining notes are on the crystal's structure and ground state.", "The gap in r²SCAN+rVV10 is typically 20 to 30% too narrow, by our tests."], "values": {"electronic_permittivity": 3.73, "refractive_index": 1.93, "principal_refractive_indices": [1.857, 1.857, 2.07], "birefringence": 0.213, "reflectance_below_the_gap": 0.101, "electronic_polarisability_Å3_per_formula_unit": 4.94, "electronic_permittivity_tensor": [[3.45, 0, 0], [0, 3.45, 0], [0, 0, 4.29]], "born_charges_e": [{"site": "Se", "mean": 3.62, "tensor": [[3.31, 1.57, 0], [0.47, 3.16, 0], [0, 0, 4.39]]}, {"site": "O1", "mean": -1.84, "tensor": [[-1.28, 0.51, 0.94], [0.51, -1.28, -0.94], [1.18, -1.18, -2.97]]}, {"site": "O2", "mean": -1.78, "tensor": [[-2.94, -0.15, 0], [-0.62, -0.98, 0], [0, 0, -1.42]]}]}, "measured": ["Measured: refractive index 1.76 (at 589 nm).", "Measured: size of the birefringence 0.03 (at 589 nm)."], "structure": {"cell": {"a": 8.283, "c": 5.065}, "sites": [["Se", "8h", 0.1352, 0.207, 0], ["O", "8g", 0.3622, 0.8622, 0.25], ["O", "8h", 0.0586, 0.8278, 0]], "relaxed_in": "r²SCAN+rVV10", "starting_structure": "a measured one from the Crystallography Open Database"}, "ground_state": {"method": "r²SCAN+rVV10", "program": "dft", "energy_above_hull_meV_per_atom": 0, "magnetic_order": "none"}, "notes_on_the_results": {"notes": ["The field's k-mesh was a little too coarse. So the response is corrected by two thirds of the change that r²SCAN shows from that mesh to a converged one, since HSE06's electronic permittivity changed by about that share in our tests. Uncorrected, its mean is 3.69."]}, "run_times": {"this_property": ["HSE06 single point (24 atoms, 8 k-points): 22 s on 16 vCPUs (AMD EPYC).", "HSE06 DFPT permittivity and Born charges with their ground state (24 atoms, 8 k-points): 3.6 min on 16 vCPUs (AMD EPYC).", "r²SCAN DFPT permittivity and Born charges with their ground state (24 atoms, 8 k-points): 57 s on 4 vCPUs (AMD EPYC).", "r²SCAN DFPT permittivity and Born charges with their ground state (24 atoms, 24 k-points, 96-point k-mesh for the field's response in a reduced basis): 64 s on 16 vCPUs (AMD EPYC).", "Together these used 84 vCPU-minutes."]}}